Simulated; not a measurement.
{"formula": "MgAl2O4", "space_group": "Fd-3m", "property": "sound speeds, the Debye temperature, and rough estimates of the thermal conductivity", "method": {"name": "Christoffel's equation for sound, starting from the crystal as relaxed in optB86b-vdW", "program": "VASP 6.6.1", "run_in": "optB86b-vdW", "by_quantity": ["Debye temperature, longitudinal speed of sound, transverse speed of sound: optB86b-vdW, from the elastic constants"], "in_general": "The elastic constants, from strained cells in the ground state's own method, give the speeds and the Debye temperature. Cahill's model gives the conductivity of a glass, and Slack's formula a rough one for the crystal, with no scattering calculated and the anharmonicity guessed from Poisson's ratio. In our test on 51 measured crystals, with r²SCAN's elastic constants, Slack's was typically off by a factor of 2.6, either way. The ground state's own program gives the stresses. Our own scripts fit the elastic constants to them, and apply the published formulas."}, "structure": {"origin_choice": 2, "cell": {"a": 8.129}, "sites": [["Mg", "8a", 0.125, 0.125, 0.125], ["Al", "16d", 0.5, 0.5, 0.5], ["O", "32e", 0.2634, 0.2634, 0.2634]], "relaxed_in": "optB86b-vdW", "starting_structure": "a measured one from the Crystallography Open Database"}, "values": {"longitudinal_sound_speed_of_a_polycrystal_in_km/s": 9.55, "shear_sound_speed_of_a_polycrystal_in_km/s": 5.31, "Debye_mean_of_the_sound_speeds_in_km/s": 5.82, "highest_sound_speed_in_any_direction_in_km/s": 10.39, "lowest_sound_speed_in_any_direction_in_km/s": 4.02, "acoustic_impedance_of_a_polycrystal_in_MRayl": 33.6, "Debye_temperature_from_the_elastic_constants_in_K": 815, "least_lattice_thermal_conductivity_at_300_K_by_Cahill's_model_in_W/(m_K)": 1.63, "lattice_thermal_conductivity_at_300_K_by_Slack's_formula_in_W/(m_K)": 15.8}, "notes_on_the_results": {"notes": ["Sound, from the elastic constants by VASP's optB86b-vdW: in a polycrystal 9.55 km/s lengthwise and 5.31 in shear, from a bulk modulus of 189 GPa, a shear modulus of 99.1 GPa and a density of 3.52 g/cm³. Its acoustic impedance is 33.6 MRayl.", "The three waves' speeds in km/s are 8.67, 6.39 and 6.39 along a. Over all directions they range from 4.02 to 10.39.", "Debye temperature: 815 K, from a mean speed of 5.82 km/s, which is over the single crystal's directions and weights the slowest waves most.", "Cahill's model gives 1.63 W/(m K) at 300 K for the conductivity that its lattice would have as a glass, which is roughly the least that it could have.", "Slack's formula gives 16 W/(m K) at 300 K, for 14 atoms in the primitive cell and a Grüneisen parameter of 1.64, which is only guessed from Poisson's ratio, 0.28. No scattering of phonons was calculated."]}, "run_times": {"this_calculation": ["The learned potential PET-OMat, finite-difference Hessian to precondition DFT's relaxation, 3 runs (14 atoms): 8 to 14 s each on 4 vCPUs, summing to 32 s.", "VASP, optB86b-vdW relaxation in a fixed cell for the elastic constants, 3 runs (14 atoms, 5×5×5 k-mesh): from 24 s (1 step) to 2.3 min (3 steps) on 16 vCPUs, summing to 4.9 min.", "Together these used 81 vCPU-minutes."]}}